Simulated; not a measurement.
{"formula": "Sr3WO6", "space_group": "R-3", "property": "point defect", "of": {"defect": "C on O's site", "site": ["O", "18f", 0.0259, 0.1764, 0.4071]}, "method": {"name": "r²SCAN supercell at one k-point, searched from several starting structures in PBEsol, relaxed in VASP, given its energies by single points in our DFT code, corrected for its size, and set against HSE06's band edges", "program": "VASP 6.6.1 for the supercells' structures, with our DFT code for their energies, our DFT code for the band edges and the permittivity, and pydefect 0.10.1 for the correction", "known_error": "Twenty-four acceptors' levels were 0.26 eV from measured ones on average, and mostly too deep; formation energies were 0.5 eV off for Schottky and Frenkel pairs, nearly all in halides, and a like calculation of neutral oxygen vacancies was 0.8 eV off. All those tests but the oxygen vacancies' had VASP's energies for the supercells, and not our DFT code's. The cells weren't relaxed again in our DFT code, which would usually change the energies only slightly. A capture's relaxation and emission peak are more sensitive to that."}, "notes": ["The remaining notes are on the crystal's structure and ground state.", "In a wide-gap oxide of Ti, V, Nb, Ta, Mo or W, the gap in r²SCAN is typically 0 to 15% below the measured edge of absorption, by our tests."], "structure": {"cell": {"a": 9.828, "c": 11.479}, "sites": [["Sr", "18f", 0.0403, 0.2696, 0.2061], ["W", "3a", 0, 0, 0], ["W", "3b", 0, 0, 0.5], ["O", "18f", 0.0256, 0.1707, 0.9013], ["O", "18f", 0.0259, 0.1764, 0.4071]], "relaxed_in": "r²SCAN", "starting_structure": "a calculated one from the Alexandria database"}, "values": {"host_band_gap_eV": 4.73, "stable_charges": [4, 3, 2, 1, -2], "further_charges_may_be_stable": true, "transition_levels": [{"charges": "+4/+3", "above_valence_band_eV": 0.76, "below_conduction_band_eV": 3.97}, {"charges": "+3/+2", "above_valence_band_eV": 1.97, "below_conduction_band_eV": 2.76}, {"charges": "+2/+1", "above_valence_band_eV": 2.66, "below_conduction_band_eV": 2.08}, {"charges": "+1/-2", "above_valence_band_eV": 3.31, "below_conduction_band_eV": 1.43}], "formation_energy_with_fermi_level_at_valence_band_top_eV": {"+4": -4.47, "+3": -3.71, "+2": -1.74, "+1": null, "0": 4.31, "-1": 7.68, "-2": 10.84}, "formation_energy_with_fermi_level_in_mid_gap_eV": 2.99, "growth_for_these_energies": {"favours_the_defect": "most", "chemical_potentials_from_elements_at_0_K_eV": {"C": 0.0, "O": -3.84}, "in_equilibrium_with": ["elemental C", "solid SrO from the Materials Project", "solid WC from the Materials Project"]}, "unpaired_electrons": {"+4": 0, "+3": 1, "+2": 0, "+1": null, "-2": 0}}, "ground_state": {"method": "r²SCAN", "program": "our DFT code", "energy_above_hull_meV_per_atom": 22, "magnetic_order": "none"}, "notes_on_the_results": {"notes": ["Charges from +4 to −2 were calculated, in a supercell of 60 atoms whose images lie 9.8 Å apart. There, at one mean-value k-point, away from Γ, VASP relaxed 26 defect structures with PBEsol, and then, with r²SCAN, the best at each charge that the defect held. A relaxation stops, often at its first step in the second functional, once it is predicted to gain under 4 meV more in the first or 8 meV in the second, and that gain is counted. One that runs out of steps may have up to 50 meV left. The size correction (after Kumagai and Oba) uses a static permittivity of 11.9 to 13.5 by axis. Of two sites it is on the one that is lowest at a charge of −2, by 0.11 eV in PBEsol. Its other charges were started only there, and on another site its levels may differ.", "Aligned by the mean electrostatic potential, HSE06's valence-band top lies 0.72 eV below r²SCAN's, and its conduction-band bottom 0.42 eV above r²SCAN's, whose gap is 3.59 eV with the supercell's settings. These values leave out spin–orbit coupling, which narrows the ground state's gap by 0.06 eV. Unless it is said below, a deep level stays put while those edges move, so its depth changes by that edge's shift.", "The formation energies and levels are from single points in our DFT code with r²SCAN, at the same k-point, on the structures that VASP relaxed: the perfect cell's and the defect's at charges of +4, +3, +2, +1, 0, −1 and −2. The elements' energies are our DFT code's too, as the chemical potentials are. The structures, the spins, the orbitals that decide which states count and the relaxation that follows a capture are VASP's. So are r²SCAN's own gap and band edges above, and the energy by which the perfect crystal traps a carrier, which therefore compares only roughly with the energies here.", "The level (+1/−2) takes more than one electron at once (negative U), and there the charge 0 lies 0.09 eV higher and −1 lies 0.16 eV higher.", "At a charge of −2, it has 1 W at 1.81 Å and 3 Sr at 2.51 to 2.63 Å, where O had 1 W at 1.94 Å and 3 Sr at 2.46 to 2.59 Å. At a charge of +1, with one unpaired electron and 55% of the atoms' spin on one C, it has 1 O at 1.40 Å and 1 W at 2.06 Å, where O had 1 W at 1.94 Å and 3 Sr at 2.46 to 2.59 Å (of which 3 Sr are now 2.86 to 4.13 Å away), and lies 1.5 Å off the site. At a charge of +2, it has 2 O at 1.30 to 1.35 Å and 1 W at 1.96 Å, where O had 1 W at 1.94 Å and 3 Sr at 2.46 to 2.59 Å (of which 3 Sr are now 3.06 to 4.93 Å away), and lies 2.2 Å off the site, and one O atom has moved 1.2 Å off its site. At a charge of +3, with one unpaired electron and 60% of the atoms' spin on one W, it has 2 O at 1.27 to 1.30 Å and 1 W at 2.03 Å, where O had 1 W at 1.94 Å and 3 Sr at 2.46 to 2.59 Å (of which 3 Sr are now 3.17 to 5.13 Å away), and lies 2.2 Å off the site, and one O atom has moved 1.2 Å off its site. At a charge of +4, it has 2 O at 1.24 to 1.28 Å and 1 W at 2.06 Å, where O had 1 W at 1.94 Å and 3 Sr at 2.46 to 2.59 Å (of which 3 Sr are now 3.15 to 5.11 Å away), and lies 2.2 Å off the site, and 3 O atoms have moved 0.7 to 0.9 Å off their sites.", "O₂ is taken as no richer than at 1000 K and 1 bar, and all else is at 0 K. With the Fermi level near enough to the valence-band top its energy is below zero, so it would form until it had pushed the Fermi level back.", "The size correction reaches 2.8 eV, so the energy at a charge of +4 and +3 is less sure. By this method, the last hole at a charge of +4 is bound hardly more deeply, if at all, than one that traps itself in the perfect crystal, which gains 0.86 eV with its self-interaction avoided. So it may belong or pass to the host, and that charge may not be stable. No charge more positive than +4 was calculated, though it may reach one, so a level may be missing, and the formation energy too high. At a charge of +2, +3 and +4 it has moved so far that it is really an interstitial beside a vacancy. Only the nearest neighbours are listed, so longer bonds may be left out. In such a compound of W, HSE06's gap may be too wide as well as too narrow, and the levels' depths err with it. The edges' error also passes into the formation energies of charged states, and of those with a shallow or localised carrier.", "With two or more holes, this defect may have a lower structure than the search found, since the atoms around it can then bond or move in more ways than were tried. So the values that this is likeliest to change aren't given, and the others are for the structures that were found.", "The remaining notes are on the crystal's structure and ground state.", "The crystal lies 22 meV per atom above another structure of this formula, one from the Materials Project in space group P1."]}, "run_times": {"this_property": ["Our DFT code, r²SCAN single point (20 atoms, 32 k-points): 9 s on 4 vCPUs (Intel Xeon).", "Our DFT code, HSE06 single point with band energies (20 atoms, 3×3×3 k-mesh, bands at 1 k-point): 35 s on 16 vCPUs (AMD EPYC).", "Our DFT code, r²SCAN single point with band energies (20 atoms, 54 k-points, bands at 4 k-points): 16 s on 4 vCPUs (Intel Xeon).", "Our DFT code, r²SCAN DFPT Γ-point phonons, permittivity and Born charges with their ground state (20 atoms, 32 k-points, further k-points of its own for the field's response): 34 s on 16 vCPUs (AMD EPYC).", "pydefect, finite-size charge corrections, 31 runs: 2 s each on 4 vCPUs (Intel Xeon), summing to 62 s.", "Our DFT code, r²SCAN single point, 8 runs (60 atoms, 1 k-point): from 31 s (charged cell) to 63 s (spin-polarised, charged cell) on 4 vCPUs (Intel Xeon), summing to 6.0 min.", "Its runs, timed or not, include those on the perfect crystal, and any on an element, but not those behind its hull of competing phases."]}}